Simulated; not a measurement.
{"series": "an impurity on one Si site of Si₀.₇₅Ge₀.₂₅ (at atom Si102) in a stack of Si₀.₇₅Ge₀.₂₅ on Si(001), by its element", "what_changes": "its element", "about": "These values are gathered from the members' own records, and the series may have further members that aren't given here. A pair of members is compared in the methods that have both. The methods disagree on it if two put it in opposite orders, each by more than any stated margin, and it's otherwise too close to tell if one is within that margin. Signs are counted likewise. A percentage is null where the mean size is within the margin. Agreement between methods doesn't show that they're right.", "quantities": [{"quantity": "the formation energy of charge −1, in eV, with atoms exchanged with their elements and the Fermi level at the valence edge of Si₀.₇₅Ge₀.₂₅", "methods_and_checks": ["Plane-wave PAW DFT, with waves that fade out about a cutoff of 510 eV and end at 561, the one k-point (¼, ¼, ¼) and 0.01 eV of Gaussian smearing. The meta-GGA r²SCAN and the screened hybrid HSE06 each relaxed all the atoms, at a fixed lattice. Each cell is a periodic stack of 200 to 350 atoms or so, and a charge's images are corrected for in a model of layered dielectrics. Each charge has the lowest form that a search found near that site with the charge kept at the defect. Where a level lies outside the stack's gap, one of its charges is only metastable, and may lie several eV over a form that gives its carrier to the bands. A layer's band edges are calculated apart, in the same functional on a k-mesh, and lined up by the potential at its inner atoms. They are the bulk material's, and lack a thin layer's confinement, though a monolayer's are those of the lone sheet. A crystal's have r²SCAN's shift from spin–orbit coupling, which nothing else has, and a glass's lie in the tails of its bands. Against 10 measured levels of dangling bonds at Si and SiC under SiO₂, HSE06 was 0.58 eV off on average (28% of the gap). That failed our check, as it did no better between like cases than predicting no change. On Si its +1/0 levels were on average 0.31 eV too low (28%), and its 0/−1 levels 0.13 eV too high (12%). On SiC those of a C adatom over a second-layer C, which may not be the measured centre, were 2.01 eV too high (62%). Against 46 measured levels of main-group defects in bulk crystals, placed in the middle of such stacks' channels, HSE06 gave a value for 43, and was 0.13 eV off on average (7% of the gap). That missed our marks, but beat predicting no change between like cases. Against 24 measured levels of transition metals placed likewise, HSE06 was 0.18 eV off on average (13% of the gap). That passed our check. Against 7 measured valence offsets of heterojunctions, HSE06 was 0.12 eV off on average (23% of their size). That missed our marks, but beat predicting no change between like cases. HSE06's isotropic hyperfine couplings were a median of 22% from 9 measured ones. That missed our marks, but beat predicting no change between like cases."], "members": [{"member": "Al in place of Si, 2.1 Å into the Si₀.₇₅Ge₀.₂₅ from interface 1, the (001) interface of Si₀.₇₅Ge₀.₂₅ under Si (at Si102, which was bonded to four Si)", "HSE06": 1.06, "HISS": 1.22, "r²SCAN": 0.84}, {"member": "Au in place of Si, 2.1 Å into the Si₀.₇₅Ge₀.₂₅ from interface 1, the (001) interface of Si₀.₇₅Ge₀.₂₅ under Si (at Si102, which was bonded to four Si)", "HSE06": 2.26, "HISS": 2.69, "r²SCAN": 1.79}, {"member": "B in place of Si, 2.1 Å into the Si₀.₇₅Ge₀.₂₅ from interface 1, the (001) interface of Si₀.₇₅Ge₀.₂₅ under Si (at Si102, which was bonded to four Si)", "HSE06": 1.0, "HISS": 1.37, "r²SCAN": 0.71}, {"member": "Co in place of Si, 2.1 Å into the Si₀.₇₅Ge₀.₂₅ from interface 1, the (001) interface of Si₀.₇₅Ge₀.₂₅ under Si (at Si102, which was bonded to four Si)", "note": "In HSE06 the search found a lower electronic state for charge +1, whose energy is given without a relaxation of its own. A cell of twice the area moves HSE06's energy of charge +1 by +0.19 eV, so the values aren't converged to better than that.", "HSE06": 2.32, "HISS": 2.66, "r²SCAN": 2.11}, {"member": "Cu in place of Si, 2.0 Å into the Si₀.₇₅Ge₀.₂₅ from interface 1, the (001) interface of Si₀.₇₅Ge₀.₂₅ under Si (at Si102, which was bonded to four Si)", "HSE06": 2.85, "HISS": 3.37, "r²SCAN": 2.34}, {"member": "Fe in place of Si, 2.1 Å into the Si₀.₇₅Ge₀.₂₅ from interface 1, the (001) interface of Si₀.₇₅Ge₀.₂₅ under Si (at Si102, which was bonded to four Si)", "HSE06": 2.74, "HISS": 2.88, "r²SCAN": 2.69}, {"member": "Ga in place of Si, 2.1 Å into the Si₀.₇₅Ge₀.₂₅ from interface 1, the (001) interface of Si₀.₇₅Ge₀.₂₅ under Si (at Si102, which was bonded to four Si)", "HSE06": 0.84, "HISS": 0.98, "r²SCAN": 0.55}, {"member": "In in place of Si, 2.1 Å into the Si₀.₇₅Ge₀.₂₅ from interface 1, the (001) interface of Si₀.₇₅Ge₀.₂₅ under Si (at Si102, which was bonded to four Si)", "HSE06": 1.67, "HISS": 1.77, "r²SCAN": 1.36}, {"member": "N in place of Si, 2.4 Å into the Si₀.₇₅Ge₀.₂₅ from interface 1, the (001) interface of Si₀.₇₅Ge₀.₂₅ under Si (at Si102, which was bonded to four Si)", "HSE06": 2.3, "HISS": 2.73, "r²SCAN": 1.81}, {"member": "Ni in place of Si, 2.1 Å into the Si₀.₇₅Ge₀.₂₅ from interface 1, the (001) interface of Si₀.₇₅Ge₀.₂₅ under Si (at Si102, which was bonded to four Si)", "HSE06": 2.22, "HISS": 2.81, "r²SCAN": 1.84}, {"member": "Pt in place of Si, 2.1 Å into the Si₀.₇₅Ge₀.₂₅ from interface 1, the (001) interface of Si₀.₇₅Ge₀.₂₅ under Si (at Si102, which was bonded to four Si)", "HSE06": 0.94, "HISS": 1.26, "r²SCAN": 0.66}, {"member": "Ti in place of Si, 2.1 Å into the Si₀.₇₅Ge₀.₂₅ from interface 1, the (001) interface of Si₀.₇₅Ge₀.₂₅ under Si (at Si102, which was bonded to four Si)", "HSE06": 2.72, "HISS": 2.66, "r²SCAN": 2.55}, {"member": "W in place of Si, 2.1 Å into the Si₀.₇₅Ge₀.₂₅ from interface 1, the (001) interface of Si₀.₇₅Ge₀.₂₅ under Si (at Si102, which was bonded to four Si)", "HSE06": 4.64, "HISS": 5.05, "r²SCAN": 4.09}, {"member": "Zn in place of Si, 2.0 Å into the Si₀.₇₅Ge₀.₂₅ from interface 1, the (001) interface of Si₀.₇₅Ge₀.₂₅ under Si (at Si102, which was bonded to four Si)", "HSE06": 2.37, "HISS": 2.7, "r²SCAN": 1.88}], "agreement": {"margin": 0.05, "all methods": {"on_each_member's_sign": {"agree": 14, "disagree": 0}, "on_each_pair's_order": {"agree": 70, "disagree": 9, "too_close_to_tell": 12}}, "HISS against HSE06": {"on_each_member's_sign": {"agree": 14, "disagree": 0}, "on_each_pair's_order": {"agree": 73, "disagree": 6, "too_close_to_tell": 12}, "mean_difference": 0.301, "mean_absolute_difference_as_percent_of_the_mean_size": 14.5, "mean_absolute_difference_in_changes_between_members_as_percent_of_their_mean_size": 18.8}, "r²SCAN against HSE06": {"on_each_member's_sign": {"agree": 14, "disagree": 0}, "on_each_pair's_order": {"agree": 81, "disagree": 2, "too_close_to_tell": 8}, "mean_difference": -0.336, "mean_absolute_difference_as_percent_of_the_mean_size": 15.7, "mean_absolute_difference_in_changes_between_members_as_percent_of_their_mean_size": 15.7}}}, {"quantity": "the formation energy of charge +1, in eV, with atoms exchanged with their elements and the Fermi level at the valence edge of Si₀.₇₅Ge₀.₂₅", "methods_and_checks": ["Plane-wave PAW DFT, with waves that fade out about a cutoff of 510 eV and end at 561, the one k-point (¼, ¼, ¼) and 0.01 eV of Gaussian smearing. The meta-GGA r²SCAN and the screened hybrid HSE06 each relaxed all the atoms, at a fixed lattice. Each cell is a periodic stack of 200 to 350 atoms or so, and a charge's images are corrected for in a model of layered dielectrics. Each charge has the lowest form that a search found near that site with the charge kept at the defect. Where a level lies outside the stack's gap, one of its charges is only metastable, and may lie several eV over a form that gives its carrier to the bands. A layer's band edges are calculated apart, in the same functional on a k-mesh, and lined up by the potential at its inner atoms. They are the bulk material's, and lack a thin layer's confinement, though a monolayer's are those of the lone sheet. A crystal's have r²SCAN's shift from spin–orbit coupling, which nothing else has, and a glass's lie in the tails of its bands. Against 10 measured levels of dangling bonds at Si and SiC under SiO₂, HSE06 was 0.58 eV off on average (28% of the gap). That failed our check, as it did no better between like cases than predicting no change. On Si its +1/0 levels were on average 0.31 eV too low (28%), and its 0/−1 levels 0.13 eV too high (12%). On SiC those of a C adatom over a second-layer C, which may not be the measured centre, were 2.01 eV too high (62%). Against 46 measured levels of main-group defects in bulk crystals, placed in the middle of such stacks' channels, HSE06 gave a value for 43, and was 0.13 eV off on average (7% of the gap). That missed our marks, but beat predicting no change between like cases. Against 24 measured levels of transition metals placed likewise, HSE06 was 0.18 eV off on average (13% of the gap). That passed our check. Against 7 measured valence offsets of heterojunctions, HSE06 was 0.12 eV off on average (23% of their size). That missed our marks, but beat predicting no change between like cases. HSE06's isotropic hyperfine couplings were a median of 22% from 9 measured ones. That missed our marks, but beat predicting no change between like cases."], "members": [{"member": "As in place of Si, 2.1 Å into the Si₀.₇₅Ge₀.₂₅ from interface 1, the (001) interface of Si₀.₇₅Ge₀.₂₅ under Si (at Si102, which was bonded to four Si)", "HSE06": -0.23, "HISS": -0.47, "r²SCAN": 0.01}, {"member": "Au in place of Si, 2.1 Å into the Si₀.₇₅Ge₀.₂₅ from interface 1, the (001) interface of Si₀.₇₅Ge₀.₂₅ under Si (at Si102, which was bonded to four Si)", "HSE06": 1.81, "HISS": 2.05, "r²SCAN": 1.61}, {"member": "Co in place of Si, 2.1 Å into the Si₀.₇₅Ge₀.₂₅ from interface 1, the (001) interface of Si₀.₇₅Ge₀.₂₅ under Si (at Si102, which was bonded to four Si)", "note": "In HSE06 the search found a lower electronic state for charge +1, whose energy is given without a relaxation of its own. A cell of twice the area moves HSE06's energy of charge +1 by +0.19 eV, so the values aren't converged to better than that.", "HSE06": 2.25, "HISS": 2.56, "r²SCAN": 1.93}, {"member": "Cu in place of Si, 2.0 Å into the Si₀.₇₅Ge₀.₂₅ from interface 1, the (001) interface of Si₀.₇₅Ge₀.₂₅ under Si (at Si102, which was bonded to four Si)", "HSE06": 2.69, "HISS": 3.04}, {"member": "Fe in place of Si, 2.1 Å into the Si₀.₇₅Ge₀.₂₅ from interface 1, the (001) interface of Si₀.₇₅Ge₀.₂₅ under Si (at Si102, which was bonded to four Si)", "HSE06": 2.66, "HISS": 2.63}, {"member": "N in place of Si, 2.4 Å into the Si₀.₇₅Ge₀.₂₅ from interface 1, the (001) interface of Si₀.₇₅Ge₀.₂₅ under Si (at Si102, which was bonded to four Si)", "HSE06": 1.54, "HISS": 1.66, "r²SCAN": 1.53}, {"member": "Ni in place of Si, 2.1 Å into the Si₀.₇₅Ge₀.₂₅ from interface 1, the (001) interface of Si₀.₇₅Ge₀.₂₅ under Si (at Si102, which was bonded to four Si)", "HSE06": 2.0, "HISS": 2.47, "r²SCAN": 1.74}, {"member": "Pt in place of Si, 2.1 Å into the Si₀.₇₅Ge₀.₂₅ from interface 1, the (001) interface of Si₀.₇₅Ge₀.₂₅ under Si (at Si102, which was bonded to four Si)", "HSE06": 0.29, "HISS": 0.4, "r²SCAN": 0.26}, {"member": "S in place of Si, 2.1 Å into the Si₀.₇₅Ge₀.₂₅ from interface 1, the (001) interface of Si₀.₇₅Ge₀.₂₅ under Si (at Si102, which was bonded to four Si)", "HSE06": 1.05, "HISS": 0.93, "r²SCAN": 1.16}, {"member": "Sb in place of Si, 2.1 Å into the Si₀.₇₅Ge₀.₂₅ from interface 1, the (001) interface of Si₀.₇₅Ge₀.₂₅ under Si (at Si102, which was bonded to four Si)", "HSE06": 0.33, "HISS": 0.06, "r²SCAN": 0.6}, {"member": "Se in place of Si, 2.1 Å into the Si₀.₇₅Ge₀.₂₅ from interface 1, the (001) interface of Si₀.₇₅Ge₀.₂₅ under Si (at Si102, which was bonded to four Si)", "HSE06": 1.05, "HISS": 0.98, "r²SCAN": 1.19}, {"member": "Te in place of Si, 2.1 Å into the Si₀.₇₅Ge₀.₂₅ from interface 1, the (001) interface of Si₀.₇₅Ge₀.₂₅ under Si (at Si102, which was bonded to four Si)", "HSE06": 1.61, "HISS": 1.53, "r²SCAN": 1.81}], "agreement": {"margin": 0.05, "all methods": {"on_each_member's_sign": {"agree": 11, "disagree": 0, "too_close_to_tell": 1}, "on_each_pair's_order": {"agree": 60, "disagree": 4, "too_close_to_tell": 2}}, "HISS against HSE06": {"on_each_member's_sign": {"agree": 12, "disagree": 0}, "on_each_pair's_order": {"agree": 62, "disagree": 1, "too_close_to_tell": 3}, "mean_difference": 0.0658, "mean_absolute_difference_as_percent_of_the_mean_size": 13.8, "mean_absolute_difference_in_changes_between_members_as_percent_of_their_mean_size": 25.4}, "r²SCAN against HSE06": {"on_each_member's_sign": {"agree": 9, "disagree": 0, "too_close_to_tell": 1}, "on_each_pair's_order": {"agree": 41, "disagree": 2, "too_close_to_tell": 2}, "mean_difference": 0.014, "mean_absolute_difference_as_percent_of_the_mean_size": 14.6, "mean_absolute_difference_in_changes_between_members_as_percent_of_their_mean_size": 26.1}}}, {"quantity": "the level +1/0, in eV over the valence edge of Si₀.₇₅Ge₀.₂₅", "methods_and_checks": ["Plane-wave PAW DFT, with waves that fade out about a cutoff of 510 eV and end at 561, the one k-point (¼, ¼, ¼) and 0.01 eV of Gaussian smearing. The meta-GGA r²SCAN and the screened hybrid HSE06 each relaxed all the atoms, at a fixed lattice. Each cell is a periodic stack of 200 to 350 atoms or so, and a charge's images are corrected for in a model of layered dielectrics. Each charge has the lowest form that a search found near that site with the charge kept at the defect. Where a level lies outside the stack's gap, one of its charges is only metastable, and may lie several eV over a form that gives its carrier to the bands. A layer's band edges are calculated apart, in the same functional on a k-mesh, and lined up by the potential at its inner atoms. They are the bulk material's, and lack a thin layer's confinement, though a monolayer's are those of the lone sheet. A crystal's have r²SCAN's shift from spin–orbit coupling, which nothing else has, and a glass's lie in the tails of its bands. Against 10 measured levels of dangling bonds at Si and SiC under SiO₂, HSE06 was 0.58 eV off on average (28% of the gap). That failed our check, as it did no better between like cases than predicting no change. On Si its +1/0 levels were on average 0.31 eV too low (28%), and its 0/−1 levels 0.13 eV too high (12%). On SiC those of a C adatom over a second-layer C, which may not be the measured centre, were 2.01 eV too high (62%). Against 46 measured levels of main-group defects in bulk crystals, placed in the middle of such stacks' channels, HSE06 gave a value for 43, and was 0.13 eV off on average (7% of the gap). That missed our marks, but beat predicting no change between like cases. Against 24 measured levels of transition metals placed likewise, HSE06 was 0.18 eV off on average (13% of the gap). That passed our check. Against 7 measured valence offsets of heterojunctions, HSE06 was 0.12 eV off on average (23% of their size). That missed our marks, but beat predicting no change between like cases. HSE06's isotropic hyperfine couplings were a median of 22% from 9 measured ones. That missed our marks, but beat predicting no change between like cases."], "members": [{"member": "Au in place of Si, 2.1 Å into the Si₀.₇₅Ge₀.₂₅ from interface 1, the (001) interface of Si₀.₇₅Ge₀.₂₅ under Si (at Si102, which was bonded to four Si)", "HSE06": 0.09, "HISS": 0.15, "TASK": -0.04, "r²SCAN": -0.04}, {"member": "Co in place of Si, 2.1 Å into the Si₀.₇₅Ge₀.₂₅ from interface 1, the (001) interface of Si₀.₇₅Ge₀.₂₅ under Si (at Si102, which was bonded to four Si)", "note": "In HSE06 the search found a lower electronic state for charge +1, whose energy is given without a relaxation of its own. A cell of twice the area moves HSE06's energy of charge +1 by +0.19 eV, so the values aren't converged to better than that.", "HSE06": -0.24, "HISS": -0.31, "TASK": -0.01, "r²SCAN": -0.08}, {"member": "Cu in place of Si, 2.0 Å into the Si₀.₇₅Ge₀.₂₅ from interface 1, the (001) interface of Si₀.₇₅Ge₀.₂₅ under Si (at Si102, which was bonded to four Si)", "HSE06": -0.05, "HISS": -0.01, "TASK": -0.18}, {"member": "Fe in place of Si, 2.1 Å into the Si₀.₇₅Ge₀.₂₅ from interface 1, the (001) interface of Si₀.₇₅Ge₀.₂₅ under Si (at Si102, which was bonded to four Si)", "HSE06": -0.11, "HISS": -0.04}, {"member": "N in place of Si, 2.4 Å into the Si₀.₇₅Ge₀.₂₅ from interface 1, the (001) interface of Si₀.₇₅Ge₀.₂₅ under Si (at Si102, which was bonded to four Si)", "HSE06": 0.16, "HISS": 0.18, "TASK": -0.11, "r²SCAN": -0.1}, {"member": "Ni in place of Si, 2.1 Å into the Si₀.₇₅Ge₀.₂₅ from interface 1, the (001) interface of Si₀.₇₅Ge₀.₂₅ under Si (at Si102, which was bonded to four Si)", "HSE06": -0.18, "HISS": -0.15, "TASK": -0.18, "r²SCAN": -0.16}, {"member": "Pt in place of Si, 2.1 Å into the Si₀.₇₅Ge₀.₂₅ from interface 1, the (001) interface of Si₀.₇₅Ge₀.₂₅ under Si (at Si102, which was bonded to four Si)", "HSE06": -0.01, "HISS": 0.07, "TASK": -0.08, "r²SCAN": -0.06}, {"member": "S in place of Si, 2.1 Å into the Si₀.₇₅Ge₀.₂₅ from interface 1, the (001) interface of Si₀.₇₅Ge₀.₂₅ under Si (at Si102, which was bonded to four Si)", "HSE06": 0.69, "HISS": 1.06, "TASK": 0.64, "r²SCAN": 0.38}, {"member": "Se in place of Si, 2.1 Å into the Si₀.₇₅Ge₀.₂₅ from interface 1, the (001) interface of Si₀.₇₅Ge₀.₂₅ under Si (at Si102, which was bonded to four Si)", "HSE06": 0.65, "HISS": 0.91, "TASK": 0.53, "r²SCAN": 0.36}, {"member": "Te in place of Si, 2.1 Å into the Si₀.₇₅Ge₀.₂₅ from interface 1, the (001) interface of Si₀.₇₅Ge₀.₂₅ under Si (at Si102, which was bonded to four Si)", "HSE06": 0.74, "HISS": 1.01, "TASK": 0.63, "r²SCAN": 0.43}], "agreement": {"margin": 0.05, "HISS against HSE06": {"on_each_member's_sign": {"agree": 7, "disagree": 0, "too_close_to_tell": 3}, "on_each_pair's_order": {"agree": 40, "disagree": 0, "too_close_to_tell": 5}, "mean_difference": 0.113, "mean_absolute_difference_as_percent_of_the_mean_size": 43.5, "mean_absolute_difference_in_changes_between_members_as_percent_of_their_mean_size": 36.0}, "TASK against HSE06": {"on_each_member's_sign": {"agree": 4, "disagree": 1, "too_close_to_tell": 4}, "on_each_pair's_order": {"agree": 24, "disagree": 5, "too_close_to_tell": 7}, "mean_difference": -0.0722, "mean_absolute_difference_as_percent_of_the_mean_size": 39.5, "mean_absolute_difference_in_changes_between_members_as_percent_of_their_mean_size": 32.1}, "r²SCAN against HSE06": {"on_each_member's_sign": {"agree": 5, "disagree": 1, "too_close_to_tell": 2}, "on_each_pair's_order": {"agree": 19, "disagree": 2, "too_close_to_tell": 7}, "mean_difference": -0.146, "mean_absolute_difference_as_percent_of_the_mean_size": 55.4, "mean_absolute_difference_in_changes_between_members_as_percent_of_their_mean_size": 43.7}}}, {"quantity": "the level 0/−1, in eV over the valence edge of Si₀.₇₅Ge₀.₂₅", "methods_and_checks": ["Plane-wave PAW DFT, with waves that fade out about a cutoff of 510 eV and end at 561, the one k-point (¼, ¼, ¼) and 0.01 eV of Gaussian smearing. The meta-GGA r²SCAN and the screened hybrid HSE06 each relaxed all the atoms, at a fixed lattice. Each cell is a periodic stack of 200 to 350 atoms or so, and a charge's images are corrected for in a model of layered dielectrics. Each charge has the lowest form that a search found near that site with the charge kept at the defect. Where a level lies outside the stack's gap, one of its charges is only metastable, and may lie several eV over a form that gives its carrier to the bands. A layer's band edges are calculated apart, in the same functional on a k-mesh, and lined up by the potential at its inner atoms. They are the bulk material's, and lack a thin layer's confinement, though a monolayer's are those of the lone sheet. A crystal's have r²SCAN's shift from spin–orbit coupling, which nothing else has, and a glass's lie in the tails of its bands. Against 10 measured levels of dangling bonds at Si and SiC under SiO₂, HSE06 was 0.58 eV off on average (28% of the gap). That failed our check, as it did no better between like cases than predicting no change. On Si its +1/0 levels were on average 0.31 eV too low (28%), and its 0/−1 levels 0.13 eV too high (12%). On SiC those of a C adatom over a second-layer C, which may not be the measured centre, were 2.01 eV too high (62%). Against 46 measured levels of main-group defects in bulk crystals, placed in the middle of such stacks' channels, HSE06 gave a value for 43, and was 0.13 eV off on average (7% of the gap). That missed our marks, but beat predicting no change between like cases. Against 24 measured levels of transition metals placed likewise, HSE06 was 0.18 eV off on average (13% of the gap). That passed our check. Against 7 measured valence offsets of heterojunctions, HSE06 was 0.12 eV off on average (23% of their size). That missed our marks, but beat predicting no change between like cases. HSE06's isotropic hyperfine couplings were a median of 22% from 9 measured ones. That missed our marks, but beat predicting no change between like cases."], "members": [{"member": "Au in place of Si, 2.1 Å into the Si₀.₇₅Ge₀.₂₅ from interface 1, the (001) interface of Si₀.₇₅Ge₀.₂₅ under Si (at Si102, which was bonded to four Si)", "HSE06": 0.36, "HISS": 0.49, "TASK": 0.24, "r²SCAN": 0.22}, {"member": "Co in place of Si, 2.1 Å into the Si₀.₇₅Ge₀.₂₅ from interface 1, the (001) interface of Si₀.₇₅Ge₀.₂₅ under Si (at Si102, which was bonded to four Si)", "note": "In HSE06 the search found a lower electronic state for charge +1, whose energy is given without a relaxation of its own. A cell of twice the area moves HSE06's energy of charge +1 by +0.19 eV, so the values aren't converged to better than that.", "HSE06": 0.31, "HISS": 0.41, "TASK": 0.24, "r²SCAN": 0.26}, {"member": "Cu in place of Si, 2.0 Å into the Si₀.₇₅Ge₀.₂₅ from interface 1, the (001) interface of Si₀.₇₅Ge₀.₂₅ under Si (at Si102, which was bonded to four Si)", "HSE06": 0.22, "HISS": 0.35, "TASK": 0.07, "r²SCAN": 0.08}, {"member": "Fe in place of Si, 2.1 Å into the Si₀.₇₅Ge₀.₂₅ from interface 1, the (001) interface of Si₀.₇₅Ge₀.₂₅ under Si (at Si102, which was bonded to four Si)", "HSE06": 0.2, "HISS": 0.29, "TASK": 0.07, "r²SCAN": 0.23}, {"member": "N in place of Si, 2.4 Å into the Si₀.₇₅Ge₀.₂₅ from interface 1, the (001) interface of Si₀.₇₅Ge₀.₂₅ under Si (at Si102, which was bonded to four Si)", "HSE06": 0.6, "HISS": 0.89, "TASK": 0.51, "r²SCAN": 0.38}, {"member": "Ni in place of Si, 2.1 Å into the Si₀.₇₅Ge₀.₂₅ from interface 1, the (001) interface of Si₀.₇₅Ge₀.₂₅ under Si (at Si102, which was bonded to four Si)", "HSE06": 0.41, "HISS": 0.49, "TASK": 0.3, "r²SCAN": 0.27}, {"member": "Pt in place of Si, 2.1 Å into the Si₀.₇₅Ge₀.₂₅ from interface 1, the (001) interface of Si₀.₇₅Ge₀.₂₅ under Si (at Si102, which was bonded to four Si)", "HSE06": 0.65, "HISS": 0.79, "TASK": 0.53, "r²SCAN": 0.46}, {"member": "Ti in place of Si, 2.1 Å into the Si₀.₇₅Ge₀.₂₅ from interface 1, the (001) interface of Si₀.₇₅Ge₀.₂₅ under Si (at Si102, which was bonded to four Si)", "HSE06": 0.62, "HISS": 0.65, "TASK": 0.62, "r²SCAN": 0.49}, {"member": "W in place of Si, 2.1 Å into the Si₀.₇₅Ge₀.₂₅ from interface 1, the (001) interface of Si₀.₇₅Ge₀.₂₅ under Si (at Si102, which was bonded to four Si)", "HSE06": 0.8, "HISS": 1.11, "TASK": 0.77, "r²SCAN": 0.52}, {"member": "Zn in place of Si, 2.0 Å into the Si₀.₇₅Ge₀.₂₅ from interface 1, the (001) interface of Si₀.₇₅Ge₀.₂₅ under Si (at Si102, which was bonded to four Si)", "HSE06": 0.05, "HISS": 0.08}], "agreement": {"margin": 0.05, "HISS against HSE06": {"on_each_member's_sign": {"agree": 9, "disagree": 0, "too_close_to_tell": 1}, "on_each_pair's_order": {"agree": 39, "disagree": 0, "too_close_to_tell": 6}, "mean_difference": 0.133, "mean_absolute_difference_as_percent_of_the_mean_size": 31.5, "mean_absolute_difference_in_changes_between_members_as_percent_of_their_mean_size": 37.4}, "TASK against HSE06": {"on_each_member's_sign": {"agree": 9, "disagree": 0}, "on_each_pair's_order": {"agree": 30, "disagree": 0, "too_close_to_tell": 6}, "mean_difference": -0.0911, "mean_absolute_difference_as_percent_of_the_mean_size": 19.7, "mean_absolute_difference_in_changes_between_members_as_percent_of_their_mean_size": 22.6}, "r²SCAN against HSE06": {"on_each_member's_sign": {"agree": 9, "disagree": 0}, "on_each_pair's_order": {"agree": 25, "disagree": 0, "too_close_to_tell": 11}, "mean_difference": -0.14, "mean_absolute_difference_as_percent_of_the_mean_size": 31.7, "mean_absolute_difference_in_changes_between_members_as_percent_of_their_mean_size": 41.1}}}, {"quantity": "the level −1/−2, in eV over the valence edge of Si₀.₇₅Ge₀.₂₅", "methods_and_checks": ["Plane-wave PAW DFT, with waves that fade out about a cutoff of 510 eV and end at 561, the one k-point (¼, ¼, ¼) and 0.01 eV of Gaussian smearing. The meta-GGA r²SCAN and the screened hybrid HSE06 each relaxed all the atoms, at a fixed lattice. Each cell is a periodic stack of 200 to 350 atoms or so, and a charge's images are corrected for in a model of layered dielectrics. Each charge has the lowest form that a search found near that site with the charge kept at the defect. Where a level lies outside the stack's gap, one of its charges is only metastable, and may lie several eV over a form that gives its carrier to the bands. A layer's band edges are calculated apart, in the same functional on a k-mesh, and lined up by the potential at its inner atoms. They are the bulk material's, and lack a thin layer's confinement, though a monolayer's are those of the lone sheet. A crystal's have r²SCAN's shift from spin–orbit coupling, which nothing else has, and a glass's lie in the tails of its bands. Against 10 measured levels of dangling bonds at Si and SiC under SiO₂, HSE06 was 0.58 eV off on average (28% of the gap). That failed our check, as it did no better between like cases than predicting no change. On Si its +1/0 levels were on average 0.31 eV too low (28%), and its 0/−1 levels 0.13 eV too high (12%). On SiC those of a C adatom over a second-layer C, which may not be the measured centre, were 2.01 eV too high (62%). Against 46 measured levels of main-group defects in bulk crystals, placed in the middle of such stacks' channels, HSE06 gave a value for 43, and was 0.13 eV off on average (7% of the gap). That missed our marks, but beat predicting no change between like cases. Against 24 measured levels of transition metals placed likewise, HSE06 was 0.18 eV off on average (13% of the gap). That passed our check. Against 7 measured valence offsets of heterojunctions, HSE06 was 0.12 eV off on average (23% of their size). That missed our marks, but beat predicting no change between like cases. HSE06's isotropic hyperfine couplings were a median of 22% from 9 measured ones. That missed our marks, but beat predicting no change between like cases."], "members": [{"member": "Au in place of Si, 2.1 Å into the Si₀.₇₅Ge₀.₂₅ from interface 1, the (001) interface of Si₀.₇₅Ge₀.₂₅ under Si (at Si102, which was bonded to four Si)", "HSE06": 0.94, "HISS": 1.11, "TASK": 0.84, "r²SCAN": 0.69}, {"member": "Co in place of Si, 2.1 Å into the Si₀.₇₅Ge₀.₂₅ from interface 1, the (001) interface of Si₀.₇₅Ge₀.₂₅ under Si (at Si102, which was bonded to four Si)", "note": "In HSE06 the search found a lower electronic state for charge +1, whose energy is given without a relaxation of its own. A cell of twice the area moves HSE06's energy of charge +1 by +0.19 eV, so the values aren't converged to better than that.", "HSE06": 0.69, "HISS": 0.8, "TASK": 0.68, "r²SCAN": 0.63}, {"member": "Cu in place of Si, 2.0 Å into the Si₀.₇₅Ge₀.₂₅ from interface 1, the (001) interface of Si₀.₇₅Ge₀.₂₅ under Si (at Si102, which was bonded to four Si)", "HSE06": 0.72, "HISS": 0.86, "TASK": 0.62, "r²SCAN": 0.52}, {"member": "Fe in place of Si, 2.1 Å into the Si₀.₇₅Ge₀.₂₅ from interface 1, the (001) interface of Si₀.₇₅Ge₀.₂₅ under Si (at Si102, which was bonded to four Si)", "HSE06": 0.87, "HISS": 0.96, "TASK": 0.98, "r²SCAN": 0.7}, {"member": "Ni in place of Si, 2.1 Å into the Si₀.₇₅Ge₀.₂₅ from interface 1, the (001) interface of Si₀.₇₅Ge₀.₂₅ under Si (at Si102, which was bonded to four Si)", "HSE06": 0.78, "HISS": 0.89, "TASK": 0.73, "r²SCAN": 0.63}, {"member": "Pt in place of Si, 2.1 Å into the Si₀.₇₅Ge₀.₂₅ from interface 1, the (001) interface of Si₀.₇₅Ge₀.₂₅ under Si (at Si102, which was bonded to four Si)", "HSE06": 0.96, "HISS": 1.19, "TASK": 0.87, "r²SCAN": 0.7}, {"member": "Zn in place of Si, 2.0 Å into the Si₀.₇₅Ge₀.₂₅ from interface 1, the (001) interface of Si₀.₇₅Ge₀.₂₅ under Si (at Si102, which was bonded to four Si)", "HSE06": 0.4, "HISS": 0.54, "TASK": 0.27, "r²SCAN": 0.24}], "agreement": {"margin": 0.05, "HISS against HSE06": {"on_each_member's_sign": {"agree": 7, "disagree": 0}, "on_each_pair's_order": {"agree": 18, "disagree": 0, "too_close_to_tell": 3}, "mean_difference": 0.141, "mean_absolute_difference_as_percent_of_the_mean_size": 18.5, "mean_absolute_difference_in_changes_between_members_as_percent_of_their_mean_size": 24.5}, "TASK against HSE06": {"on_each_member's_sign": {"agree": 7, "disagree": 0}, "on_each_pair's_order": {"agree": 16, "disagree": 2, "too_close_to_tell": 3}, "mean_difference": -0.0529, "mean_absolute_difference_as_percent_of_the_mean_size": 11.0, "mean_absolute_difference_in_changes_between_members_as_percent_of_their_mean_size": 40.8}, "r²SCAN against HSE06": {"on_each_member's_sign": {"agree": 7, "disagree": 0}, "on_each_pair's_order": {"agree": 16, "disagree": 0, "too_close_to_tell": 5}, "mean_difference": -0.179, "mean_absolute_difference_as_percent_of_the_mean_size": 23.3, "mean_absolute_difference_in_changes_between_members_as_percent_of_their_mean_size": 36.1}}}, {"quantity": "the formation energy of charge 0, in eV, with atoms exchanged with their elements", "methods_and_checks": ["Plane-wave PAW DFT, with waves that fade out about a cutoff of 510 eV and end at 561, the one k-point (¼, ¼, ¼) and 0.01 eV of Gaussian smearing. The meta-GGA r²SCAN and the screened hybrid HSE06 each relaxed all the atoms, at a fixed lattice. Each cell is a periodic stack of 200 to 350 atoms or so, and a charge's images are corrected for in a model of layered dielectrics. Each charge has the lowest form that a search found near that site with the charge kept at the defect. Where a level lies outside the stack's gap, one of its charges is only metastable, and may lie several eV over a form that gives its carrier to the bands. A layer's band edges are calculated apart, in the same functional on a k-mesh, and lined up by the potential at its inner atoms. They are the bulk material's, and lack a thin layer's confinement, though a monolayer's are those of the lone sheet. A crystal's have r²SCAN's shift from spin–orbit coupling, which nothing else has, and a glass's lie in the tails of its bands. Against 10 measured levels of dangling bonds at Si and SiC under SiO₂, HSE06 was 0.58 eV off on average (28% of the gap). That failed our check, as it did no better between like cases than predicting no change. On Si its +1/0 levels were on average 0.31 eV too low (28%), and its 0/−1 levels 0.13 eV too high (12%). On SiC those of a C adatom over a second-layer C, which may not be the measured centre, were 2.01 eV too high (62%). Against 46 measured levels of main-group defects in bulk crystals, placed in the middle of such stacks' channels, HSE06 gave a value for 43, and was 0.13 eV off on average (7% of the gap). That missed our marks, but beat predicting no change between like cases. Against 24 measured levels of transition metals placed likewise, HSE06 was 0.18 eV off on average (13% of the gap). That passed our check. Against 7 measured valence offsets of heterojunctions, HSE06 was 0.12 eV off on average (23% of their size). That missed our marks, but beat predicting no change between like cases. HSE06's isotropic hyperfine couplings were a median of 22% from 9 measured ones. That missed our marks, but beat predicting no change between like cases."], "members": [{"member": "Au in place of Si, 2.1 Å into the Si₀.₇₅Ge₀.₂₅ from interface 1, the (001) interface of Si₀.₇₅Ge₀.₂₅ under Si (at Si102, which was bonded to four Si)", "HSE06": 1.9, "HISS": 2.2, "r²SCAN": 1.57}, {"member": "C in place of Si, 2.1 Å into the Si₀.₇₅Ge₀.₂₅ from interface 1, the (001) interface of Si₀.₇₅Ge₀.₂₅ under Si (at Si102, which was bonded to four Si)", "HSE06": 1.56, "HISS": 1.82, "r²SCAN": 1.47}, {"member": "Co in place of Si, 2.1 Å into the Si₀.₇₅Ge₀.₂₅ from interface 1, the (001) interface of Si₀.₇₅Ge₀.₂₅ under Si (at Si102, which was bonded to four Si)", "note": "In HSE06 the search found a lower electronic state for charge +1, whose energy is given without a relaxation of its own. A cell of twice the area moves HSE06's energy of charge +1 by +0.19 eV, so the values aren't converged to better than that.", "HSE06": 2.01, "HISS": 2.25, "r²SCAN": 1.85}, {"member": "Cu in place of Si, 2.0 Å into the Si₀.₇₅Ge₀.₂₅ from interface 1, the (001) interface of Si₀.₇₅Ge₀.₂₅ under Si (at Si102, which was bonded to four Si)", "HSE06": 2.63, "HISS": 3.03, "r²SCAN": 2.26}, {"member": "Fe in place of Si, 2.1 Å into the Si₀.₇₅Ge₀.₂₅ from interface 1, the (001) interface of Si₀.₇₅Ge₀.₂₅ under Si (at Si102, which was bonded to four Si)", "HSE06": 2.54, "HISS": 2.59, "r²SCAN": 2.46}, {"member": "Hf in place of Si, 2.1 Å into the Si₀.₇₅Ge₀.₂₅ from interface 1, the (001) interface of Si₀.₇₅Ge₀.₂₅ under Si (at Si102, which was bonded to four Si)", "note": "In HSE06 these atoms have left their sites in the clean stack, by up to 1.7 Å: in charge +2, Hf241. The energies and levels of such a charge include that rearrangement.", "HSE06": 2.5, "HISS": 2.51, "r²SCAN": 2.39}, {"member": "N in place of Si, 2.4 Å into the Si₀.₇₅Ge₀.₂₅ from interface 1, the (001) interface of Si₀.₇₅Ge₀.₂₅ under Si (at Si102, which was bonded to four Si)", "HSE06": 1.7, "HISS": 1.84, "r²SCAN": 1.43}, {"member": "Ni in place of Si, 2.1 Å into the Si₀.₇₅Ge₀.₂₅ from interface 1, the (001) interface of Si₀.₇₅Ge₀.₂₅ under Si (at Si102, which was bonded to four Si)", "HSE06": 1.82, "HISS": 2.32, "r²SCAN": 1.57}, {"member": "Pt in place of Si, 2.1 Å into the Si₀.₇₅Ge₀.₂₅ from interface 1, the (001) interface of Si₀.₇₅Ge₀.₂₅ under Si (at Si102, which was bonded to four Si)", "HSE06": 0.29, "HISS": 0.47, "r²SCAN": 0.2}, {"member": "S in place of Si, 2.1 Å into the Si₀.₇₅Ge₀.₂₅ from interface 1, the (001) interface of Si₀.₇₅Ge₀.₂₅ under Si (at Si102, which was bonded to four Si)", "HSE06": 1.74, "HISS": 1.99, "r²SCAN": 1.53}, {"member": "Se in place of Si, 2.1 Å into the Si₀.₇₅Ge₀.₂₅ from interface 1, the (001) interface of Si₀.₇₅Ge₀.₂₅ under Si (at Si102, which was bonded to four Si)", "HSE06": 1.7, "HISS": 1.9, "r²SCAN": 1.55}, {"member": "Sn in place of Si, 2.1 Å into the Si₀.₇₅Ge₀.₂₅ from interface 1, the (001) interface of Si₀.₇₅Ge₀.₂₅ under Si (at Si102, which was bonded to four Si)", "HSE06": 0.59, "HISS": 0.53, "r²SCAN": 0.61}, {"member": "Te in place of Si, 2.1 Å into the Si₀.₇₅Ge₀.₂₅ from interface 1, the (001) interface of Si₀.₇₅Ge₀.₂₅ under Si (at Si102, which was bonded to four Si)", "HSE06": 2.34, "HISS": 2.54, "r²SCAN": 2.24}, {"member": "Ti in place of Si, 2.1 Å into the Si₀.₇₅Ge₀.₂₅ from interface 1, the (001) interface of Si₀.₇₅Ge₀.₂₅ under Si (at Si102, which was bonded to four Si)", "HSE06": 2.1, "HISS": 2.01, "r²SCAN": 2.07}, {"member": "W in place of Si, 2.1 Å into the Si₀.₇₅Ge₀.₂₅ from interface 1, the (001) interface of Si₀.₇₅Ge₀.₂₅ under Si (at Si102, which was bonded to four Si)", "HSE06": 3.83, "HISS": 3.94, "r²SCAN": 3.57}, {"member": "Zn in place of Si, 2.0 Å into the Si₀.₇₅Ge₀.₂₅ from interface 1, the (001) interface of Si₀.₇₅Ge₀.₂₅ under Si (at Si102, which was bonded to four Si)", "HSE06": 2.32, "HISS": 2.62}], "agreement": {"margin": 0.05, "all methods": {"on_each_member's_sign": {"agree": 16, "disagree": 0}, "on_each_pair's_order": {"agree": 96, "disagree": 8, "too_close_to_tell": 16}}, "HISS against HSE06": {"on_each_member's_sign": {"agree": 16, "disagree": 0}, "on_each_pair's_order": {"agree": 103, "disagree": 6, "too_close_to_tell": 11}, "mean_difference": 0.187, "mean_absolute_difference_as_percent_of_the_mean_size": 10.4, "mean_absolute_difference_in_changes_between_members_as_percent_of_their_mean_size": 20.8}, "r²SCAN against HSE06": {"on_each_member's_sign": {"agree": 15, "disagree": 0}, "on_each_pair's_order": {"agree": 92, "disagree": 2, "too_close_to_tell": 11}, "mean_difference": -0.165, "mean_absolute_difference_as_percent_of_the_mean_size": 8.6, "mean_absolute_difference_in_changes_between_members_as_percent_of_their_mean_size": 14.4}}}, {"quantity": "the formation energy of charge −2, in eV, with atoms exchanged with their elements and the Fermi level at the valence edge of Si₀.₇₅Ge₀.₂₅", "methods_and_checks": ["Plane-wave PAW DFT, with waves that fade out about a cutoff of 510 eV and end at 561, the one k-point (¼, ¼, ¼) and 0.01 eV of Gaussian smearing. The meta-GGA r²SCAN and the screened hybrid HSE06 each relaxed all the atoms, at a fixed lattice. Each cell is a periodic stack of 200 to 350 atoms or so, and a charge's images are corrected for in a model of layered dielectrics. Each charge has the lowest form that a search found near that site with the charge kept at the defect. Where a level lies outside the stack's gap, one of its charges is only metastable, and may lie several eV over a form that gives its carrier to the bands. A layer's band edges are calculated apart, in the same functional on a k-mesh, and lined up by the potential at its inner atoms. They are the bulk material's, and lack a thin layer's confinement, though a monolayer's are those of the lone sheet. A crystal's have r²SCAN's shift from spin–orbit coupling, which nothing else has, and a glass's lie in the tails of its bands. Against 10 measured levels of dangling bonds at Si and SiC under SiO₂, HSE06 was 0.58 eV off on average (28% of the gap). That failed our check, as it did no better between like cases than predicting no change. On Si its +1/0 levels were on average 0.31 eV too low (28%), and its 0/−1 levels 0.13 eV too high (12%). On SiC those of a C adatom over a second-layer C, which may not be the measured centre, were 2.01 eV too high (62%). Against 46 measured levels of main-group defects in bulk crystals, placed in the middle of such stacks' channels, HSE06 gave a value for 43, and was 0.13 eV off on average (7% of the gap). That missed our marks, but beat predicting no change between like cases. Against 24 measured levels of transition metals placed likewise, HSE06 was 0.18 eV off on average (13% of the gap). That passed our check. Against 7 measured valence offsets of heterojunctions, HSE06 was 0.12 eV off on average (23% of their size). That missed our marks, but beat predicting no change between like cases. HSE06's isotropic hyperfine couplings were a median of 22% from 9 measured ones. That missed our marks, but beat predicting no change between like cases."], "members": [{"member": "Au in place of Si, 2.1 Å into the Si₀.₇₅Ge₀.₂₅ from interface 1, the (001) interface of Si₀.₇₅Ge₀.₂₅ under Si (at Si102, which was bonded to four Si)", "HSE06": 3.19, "HISS": 3.8, "r²SCAN": 2.48}, {"member": "Co in place of Si, 2.1 Å into the Si₀.₇₅Ge₀.₂₅ from interface 1, the (001) interface of Si₀.₇₅Ge₀.₂₅ under Si (at Si102, which was bonded to four Si)", "note": "In HSE06 the search found a lower electronic state for charge +1, whose energy is given without a relaxation of its own. A cell of twice the area moves HSE06's energy of charge +1 by +0.19 eV, so the values aren't converged to better than that.", "HSE06": 3.01, "HISS": 3.46, "r²SCAN": 2.74}, {"member": "Cu in place of Si, 2.0 Å into the Si₀.₇₅Ge₀.₂₅ from interface 1, the (001) interface of Si₀.₇₅Ge₀.₂₅ under Si (at Si102, which was bonded to four Si)", "HSE06": 3.57, "HISS": 4.23, "r²SCAN": 2.86}, {"member": "Fe in place of Si, 2.1 Å into the Si₀.₇₅Ge₀.₂₅ from interface 1, the (001) interface of Si₀.₇₅Ge₀.₂₅ under Si (at Si102, which was bonded to four Si)", "HSE06": 3.62, "HISS": 3.84, "r²SCAN": 3.39}, {"member": "Ni in place of Si, 2.1 Å into the Si₀.₇₅Ge₀.₂₅ from interface 1, the (001) interface of Si₀.₇₅Ge₀.₂₅ under Si (at Si102, which was bonded to four Si)", "HSE06": 3.01, "HISS": 3.7, "r²SCAN": 2.48}, {"member": "Pt in place of Si, 2.1 Å into the Si₀.₇₅Ge₀.₂₅ from interface 1, the (001) interface of Si₀.₇₅Ge₀.₂₅ under Si (at Si102, which was bonded to four Si)", "HSE06": 1.9, "HISS": 2.44, "r²SCAN": 1.36}, {"member": "Zn in place of Si, 2.0 Å into the Si₀.₇₅Ge₀.₂₅ from interface 1, the (001) interface of Si₀.₇₅Ge₀.₂₅ under Si (at Si102, which was bonded to four Si)", "HSE06": 2.76, "HISS": 3.24, "r²SCAN": 2.11}], "agreement": {"margin": 0.05, "all methods": {"on_each_member's_sign": {"agree": 7, "disagree": 0}, "on_each_pair's_order": {"agree": 16, "disagree": 3, "too_close_to_tell": 2}}, "HISS against HSE06": {"on_each_member's_sign": {"agree": 7, "disagree": 0}, "on_each_pair's_order": {"agree": 18, "disagree": 0, "too_close_to_tell": 3}, "mean_difference": 0.521, "mean_absolute_difference_as_percent_of_the_mean_size": 17.3, "mean_absolute_difference_in_changes_between_members_as_percent_of_their_mean_size": 28.2}, "r²SCAN against HSE06": {"on_each_member's_sign": {"agree": 7, "disagree": 0}, "on_each_pair's_order": {"agree": 17, "disagree": 1, "too_close_to_tell": 3}, "mean_difference": -0.52, "mean_absolute_difference_as_percent_of_the_mean_size": 17.3, "mean_absolute_difference_in_changes_between_members_as_percent_of_their_mean_size": 35.1}}}, {"quantity": "the formation energy of charge +2, in eV, with atoms exchanged with their elements and the Fermi level at the valence edge of Si₀.₇₅Ge₀.₂₅", "methods_and_checks": ["Plane-wave PAW DFT, with waves that fade out about a cutoff of 510 eV and end at 561, the one k-point (¼, ¼, ¼) and 0.01 eV of Gaussian smearing. The meta-GGA r²SCAN and the screened hybrid HSE06 each relaxed all the atoms, at a fixed lattice. Each cell is a periodic stack of 200 to 350 atoms or so, and a charge's images are corrected for in a model of layered dielectrics. Each charge has the lowest form that a search found near that site with the charge kept at the defect. Where a level lies outside the stack's gap, one of its charges is only metastable, and may lie several eV over a form that gives its carrier to the bands. A layer's band edges are calculated apart, in the same functional on a k-mesh, and lined up by the potential at its inner atoms. They are the bulk material's, and lack a thin layer's confinement, though a monolayer's are those of the lone sheet. A crystal's have r²SCAN's shift from spin–orbit coupling, which nothing else has, and a glass's lie in the tails of its bands. Against 10 measured levels of dangling bonds at Si and SiC under SiO₂, HSE06 was 0.58 eV off on average (28% of the gap). That failed our check, as it did no better between like cases than predicting no change. On Si its +1/0 levels were on average 0.31 eV too low (28%), and its 0/−1 levels 0.13 eV too high (12%). On SiC those of a C adatom over a second-layer C, which may not be the measured centre, were 2.01 eV too high (62%). Against 46 measured levels of main-group defects in bulk crystals, placed in the middle of such stacks' channels, HSE06 gave a value for 43, and was 0.13 eV off on average (7% of the gap). That missed our marks, but beat predicting no change between like cases. Against 24 measured levels of transition metals placed likewise, HSE06 was 0.18 eV off on average (13% of the gap). That passed our check. Against 7 measured valence offsets of heterojunctions, HSE06 was 0.12 eV off on average (23% of their size). That missed our marks, but beat predicting no change between like cases. HSE06's isotropic hyperfine couplings were a median of 22% from 9 measured ones. That missed our marks, but beat predicting no change between like cases."], "members": [{"member": "Hf in place of Si, 2.1 Å into the Si₀.₇₅Ge₀.₂₅ from interface 1, the (001) interface of Si₀.₇₅Ge₀.₂₅ under Si (at Si102, which was bonded to four Si)", "note": "In HSE06 these atoms have left their sites in the clean stack, by up to 1.7 Å: in charge +2, Hf241. The energies and levels of such a charge include that rearrangement.", "HSE06": 3.06, "HISS": 3.15, "r²SCAN": 3.2}, {"member": "Pt in place of Si, 2.1 Å into the Si₀.₇₅Ge₀.₂₅ from interface 1, the (001) interface of Si₀.₇₅Ge₀.₂₅ under Si (at Si102, which was bonded to four Si)", "HSE06": 0.48, "HISS": 0.59}, {"member": "S in place of Si, 2.1 Å into the Si₀.₇₅Ge₀.₂₅ from interface 1, the (001) interface of Si₀.₇₅Ge₀.₂₅ under Si (at Si102, which was bonded to four Si)", "HSE06": 0.8, "HISS": 0.55, "r²SCAN": 1.15}, {"member": "Se in place of Si, 2.1 Å into the Si₀.₇₅Ge₀.₂₅ from interface 1, the (001) interface of Si₀.₇₅Ge₀.₂₅ under Si (at Si102, which was bonded to four Si)", "HSE06": 0.75, "HISS": 0.46, "r²SCAN": 1.18}, {"member": "Te in place of Si, 2.1 Å into the Si₀.₇₅Ge₀.₂₅ from interface 1, the (001) interface of Si₀.₇₅Ge₀.₂₅ under Si (at Si102, which was bonded to four Si)", "HSE06": 1.1, "HISS": 0.78, "r²SCAN": 1.6}], "agreement": {"margin": 0.05, "all methods": {"on_each_member's_sign": {"agree": 5, "disagree": 0}, "on_each_pair's_order": {"agree": 7, "disagree": 1, "too_close_to_tell": 2}}, "HISS against HSE06": {"on_each_member's_sign": {"agree": 5, "disagree": 0}, "on_each_pair's_order": {"agree": 7, "disagree": 1, "too_close_to_tell": 2}, "mean_difference": -0.132, "mean_absolute_difference_as_percent_of_the_mean_size": 17.1, "mean_absolute_difference_in_changes_between_members_as_percent_of_their_mean_size": 22.5}, "r²SCAN against HSE06": {"on_each_member's_sign": {"agree": 4, "disagree": 0}, "on_each_pair's_order": {"agree": 5, "disagree": 0, "too_close_to_tell": 1}, "mean_difference": 0.355, "mean_absolute_difference_as_percent_of_the_mean_size": 24.9, "mean_absolute_difference_in_changes_between_members_as_percent_of_their_mean_size": 16.0}}}, {"quantity": "the level +2/+1, in eV over the valence edge of Si₀.₇₅Ge₀.₂₅", "methods_and_checks": ["Plane-wave PAW DFT, with waves that fade out about a cutoff of 510 eV and end at 561, the one k-point (¼, ¼, ¼) and 0.01 eV of Gaussian smearing. The meta-GGA r²SCAN and the screened hybrid HSE06 each relaxed all the atoms, at a fixed lattice. Each cell is a periodic stack of 200 to 350 atoms or so, and a charge's images are corrected for in a model of layered dielectrics. Each charge has the lowest form that a search found near that site with the charge kept at the defect. Where a level lies outside the stack's gap, one of its charges is only metastable, and may lie several eV over a form that gives its carrier to the bands. A layer's band edges are calculated apart, in the same functional on a k-mesh, and lined up by the potential at its inner atoms. They are the bulk material's, and lack a thin layer's confinement, though a monolayer's are those of the lone sheet. A crystal's have r²SCAN's shift from spin–orbit coupling, which nothing else has, and a glass's lie in the tails of its bands. Against 10 measured levels of dangling bonds at Si and SiC under SiO₂, HSE06 was 0.58 eV off on average (28% of the gap). That failed our check, as it did no better between like cases than predicting no change. On Si its +1/0 levels were on average 0.31 eV too low (28%), and its 0/−1 levels 0.13 eV too high (12%). On SiC those of a C adatom over a second-layer C, which may not be the measured centre, were 2.01 eV too high (62%). Against 46 measured levels of main-group defects in bulk crystals, placed in the middle of such stacks' channels, HSE06 gave a value for 43, and was 0.13 eV off on average (7% of the gap). That missed our marks, but beat predicting no change between like cases. Against 24 measured levels of transition metals placed likewise, HSE06 was 0.18 eV off on average (13% of the gap). That passed our check. Against 7 measured valence offsets of heterojunctions, HSE06 was 0.12 eV off on average (23% of their size). That missed our marks, but beat predicting no change between like cases. HSE06's isotropic hyperfine couplings were a median of 22% from 9 measured ones. That missed our marks, but beat predicting no change between like cases."], "members": [{"member": "Pt in place of Si, 2.1 Å into the Si₀.₇₅Ge₀.₂₅ from interface 1, the (001) interface of Si₀.₇₅Ge₀.₂₅ under Si (at Si102, which was bonded to four Si)", "TASK": -0.24}, {"member": "S in place of Si, 2.1 Å into the Si₀.₇₅Ge₀.₂₅ from interface 1, the (001) interface of Si₀.₇₅Ge₀.₂₅ under Si (at Si102, which was bonded to four Si)", "HSE06": 0.25, "HISS": 0.38, "TASK": 0.05, "r²SCAN": 0.0}, {"member": "Se in place of Si, 2.1 Å into the Si₀.₇₅Ge₀.₂₅ from interface 1, the (001) interface of Si₀.₇₅Ge₀.₂₅ under Si (at Si102, which was bonded to four Si)", "HSE06": 0.3, "HISS": 0.52, "TASK": 0.14, "r²SCAN": 0.02}, {"member": "Te in place of Si, 2.1 Å into the Si₀.₇₅Ge₀.₂₅ from interface 1, the (001) interface of Si₀.₇₅Ge₀.₂₅ under Si (at Si102, which was bonded to four Si)", "HSE06": 0.5, "HISS": 0.75, "TASK": 0.35, "r²SCAN": 0.21}]}]}